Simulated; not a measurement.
{"formula": "NaNiAsO4", "space_group": "R-3", "property": "altermagnetism and spin splitting", "method": {"name": "r²SCAN+U (U = 2.4 eV on Ni)", "program": "dft", "known_error": "Its classing of a given order agreed with a second analysis for all 137 antiferromagnets in our tests, so it is as sure as the calculated order and structure."}, "notes": ["The remaining notes are on the crystal's structure and ground state.", "In our tests on oxides of divalent Mn or Ni, the gap in r²SCAN with a U was mostly too narrow, by up to 1.8 eV.", "r²SCAN+U can choose the wrong magnetic order, or give one to a crystal that really has none."], "values": {"is_altermagnet": false, "largest_spin_moment_within_a_sphere_μB": 1.71}, "structure": {"cell": {"a": 4.955, "c": 26.396}, "sites": [["Na", "6c", 0, 0, 0.2129], ["Ni", "6c", 0, 0, 0.3357], ["As", "6c", 0, 0, 0.0664], ["O", "6c", 0, 0, 0.129], ["O", "18f", -0.0007, 0.3434, 0.3791]], "relaxed_in": "r²SCAN+U (U = 2.4 eV on Ni)", "starting_structure": "a calculated one from the Materials Project"}, "ground_state": {"method": "r²SCAN+U", "program": "dft", "energy_above_hull_meV_per_atom": 0, "magnetic_order": "antiferromagnetic"}, "notes_on_the_results": {"notes": ["In the calculated order, spins are opposed in 1/3 of the Ni–Ni pairs at 2.86 Å. The real crystal's pattern can be another.", "It isn't an altermagnet, since a translation takes one spin's atoms to the other's, which makes the two spins' bands the same at every k-point. None of the orders that were searched is one."]}}